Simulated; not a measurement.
{"formula": "K4N2Br3", "space_group": "C2/c", "property": "refractive index and optical absorption", "method": {"name": "r²SCAN+rVV10 by independent particles, moved to HSE06's gap, without excitons, local fields, phonons or spin–orbit coupling", "program": "dft", "known_error": "We have no test on magnets, and in our tests on 54 other crystals with direct gaps over 1.2 eV, it missed the refractive index measured below the gap by 3% on average."}, "notes": ["The onsets share the error of HSE06's gap. We have no test on such magnets, and in our tests on 44 magnetic insulators of 3d metals HSE06 missed the measured gap by 0.7 eV on average.", "The remaining notes are on the crystal's structure and ground state.", "r²SCAN+rVV10 can choose the wrong magnetic order, or give one to a crystal that really has none."], "caution": "Some of these results are doubtful; see the notes after them.", "values": {"refractive_index_at_long_wavelengths": 1.59, "electronic_permittivity": 2.52, "refractive_index_at_589_nm": 1.58, "refractive_index_at_589_nm_by_polarisation": {"at 31° from c": 1.55, "along b": 1.58, "at 34° from a": 1.61}, "birefringence_at_long_wavelengths": 0.028, "birefringence_at_589_nm": 0.063, "abbe_number": null, "onset_of_direct_absorption_at_1_per_μm_eV": 2.03, "onset_above_band_gap_eV": 0.03, "onset_of_direct_absorption_at_10_per_μm_eV": 6.52, "direct_absorption_at_589_nm_per_μm": 0.24, "efficiency_of_an_ideal_solar_cell_0.5_μm_thick_by_direct_absorption_percent": 4.5}, "structure": {"cell": {"a": 15.352, "b": 8.781, "c": 8.165, "beta": 92.59}, "sites": [["K", "8f", 0.0506, 0.226, 0.0116], ["K", "8f", 0.2193, 0.4268, 0.303], ["N", "8f", 0.2243, 0.2908, 0.968], ["Br", "4e", 0, 0.5114, 0.25], ["Br", "8f", 0.1321, 0.1023, 0.3876]], "relaxed_in": "r²SCAN+rVV10", "starting_structure": "a calculated one from the Alexandria database"}, "ground_state": {"method": "r²SCAN+rVV10", "program": "dft", "energy_above_hull_meV_per_atom": 63, "magnetic_order": "ferromagnetic", "kind_of_order_is_decided_in_this_method": false}, "notes_on_the_results": {"notes": ["Every transition is moved up by 1.12 eV, which makes the least direct gap 2.00 eV, as in HSE06. That is also its band gap.", "The transition across r²SCAN+rVV10's least direct gap, at Γ, is forbidden or nearly so: its Kane energy 2|p|²/m is under 0.01 eV. No transition at that point up to 3.0 eV higher has a mean Kane energy of 1 eV.", "Some polarisation reaches 1 per μm at 2.01 eV, but from 2.09 to 3.14 eV none does, and only at 3.55 eV do they all. The first polarisation lies at 22° from c and the last along b, 90° apart. In between, the strongest absorption falls back to 0.00 per μm, at 2.24 eV.", "Up to 9 eV, the mean ε₂, smoothed by 0.1 eV, has a peak of 0.43 at 4.2 eV.", "Light of 589 nm lies above the direct gap, so the index there is the real part of a complex one, which we haven't tested and which can change fast with the wavelength. The mean index rises by 0.0120 from 656 to 486 nm, for an Abbe number of 48.4, which doesn't count, since the crystal absorbs at or near those wavelengths.", "Sunlight (AM1.5G) offers 14.6 mA/cm² above the band gap of 2.00 eV, of which a film 500 nm thick on a mirror, with no reflection at its front, absorbs 2.9. With only the radiative loss of a perfect absorber with that gap, a film's efficiency would be 4.5%. That is as uncertain as the absorption near the edge.", "The shift exceeds the gap that it corrects, so the strength of the absorption near the edge is uncertain. Where that absorption is strong, the index is uncertain too, even at long wavelengths. In a magnet one shift for all transitions is crude, and those within an ion's own shell, which colour many such crystals, are missing.", "A weaker band lies below the main absorption, and the onset at 1 per μm may be either's.", "The remaining notes are on the crystal's structure and ground state.", "The magnetic order is undecided, since the lowest states are too close to rank with confidence.", "Where a spin is spread over several atoms, as here, the gap in r²SCAN+rVV10 was typically about half of HSE06's in our tests."]}, "run_times": {"this_property": ["HSE06 single point with band energies (18 atoms, 18 k-points, bands at 5 k-points, spin-polarised): 61 s on 16 vCPUs (Intel Xeon).", "r²SCAN+rVV10 single point with independent-particle optics (18 atoms, 84 k-points, 42-point k-mesh for the optics, 164 bands, k·p interpolation between the k-points, spin-polarised): 28 s on 16 vCPUs (AMD EPYC).", "r²SCAN+rVV10 single point with independent-particle optics (18 atoms, 84 k-points, 1 k-point for the optics, 29 empty bands, spin-polarised): 61 s on 16 vCPUs (Intel Xeon).", "Together these used 40 vCPU-minutes."]}}